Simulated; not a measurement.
{"property": "adsorption energy", "adsorbate": "InCl3", "adsorbate_name": "indium trichloride", "adsorbate_formula": "Cl3In", "surface": "bare RuAl(110)", "series": ["Adsorption of the compounds MCl3 on bare RuAl(110), changing the central atom M", "Adsorption of InCl3 on bare silicides and aluminides, changing the compound"], "definition": "The energy of the slab with one adsorbate, less those of the relaxed clean slab and the free adsorbate, so that a negative one means binding. It has no zero-point, thermal or spin–orbit term.", "method": "Plane-wave PAW DFT, with a dipole correction and Gaussian smearing of 0.2 eV, extrapolated to none. r²SCAN+rVV10 relaxed the slabs at a cutoff of 570 eV with a shifted 2×2 mesh, and their energies are single points with a Γ-centred 3×3 mesh. rev-vdW-DF2 and vdW-DF2 each relaxed the lowest structure and its references again, with no search of its own (so a looser form may be lower in it) and with the slab scaled to its own lattice, at 510 eV (570 for vdW-DF2). The free adsorbate is in a box, at Γ with 0.01 eV of smearing. The DFT code's cutoffs are the middle of a smooth edge, and its single points have its search for lower electronic states. The slab's runs have no spin, though r²SCAN+rVV10 would lower the clean one's free energy at this smearing by 0.04 eV by making it magnetic, which is probably an artefact.", "slab": "The slab was cut from the bulk crystal, with 4 atomic layers. The lowest 2 are held at the bulk's places. Its cell has 32 Ru and 32 Al, and one adsorbate on one side, which is 1.00 per nm².", "search": "The learned potential PET-MAD with D3 and another learned potential proposed poses from 208 starts and 48 further moves. DFT took a few steps in 13 trials, and went on to relax 6. The search was for the whole molecule, and didn't look for its reactions, whose products may lie much lower. Starts were put in contact, so a barrier may lie between the gas and a structure here.", "known_errors": "Against 21 measured energies of atoms, CH₃, CO and NO on late transition metals, most at a higher coverage than ours, r²SCAN+rVV10 failed our check. It missed them by 0.55 eV on average (23% of their mean), always binding too strongly, and changes between like cases by 0.14 eV (38%). The other methods' errors in the energies were 20% in rev-vdW-DF2, 8% in vdW-DF2 and 8% in RPBE. For CO and NO alone r²SCAN+rVV10's error was 51%, and it put CO on another site on 4 of 5 metals where it is measured on top. None of those adsorbates had Cl or In. Against the RPA on its own structures, on Cu, Ru, Mo and TiN, r²SCAN+rVV10 bound molecules more strongly by 0.42 eV on average (44%, in 38 cases), and atoms and radicals by 0.45 eV (12%, in 17). rev-vdW-DF2 did so by 21% and 13%. In 70 random cases, two searches that were at least as thorough as this one differed by over 0.05 eV in five (by up to 1.2 eV, or about 50%), and in a sixth only one of them found a minimum with the molecule whole. So a lower structure is missed in a few per cent or more. In 25 cases, 1.3 to 2 times the area moved the energy by 0.02 eV on average (1%), and 0.19 at most. On ten metallic faces two more held layers moved CO's and O's energies by 0.06 eV on average (2%), and by 0.13 at most.", "notes": ["The energies count from a single molecule, but its vapour can be largely dimers or larger clusters, from which it would bind less strongly."], "outcome": "No start stayed whole when DFT relaxed it, even one that began with no bond to the surface, so there is no value for the whole adsorbate. The rest is for the lowest product of those starts or of the same at other sites, which needn't be the lowest that there is.", "energy_of_that_product_eV": {"r²SCAN+rVV10": -4.35, "rev-vdW-DF2": -4.17, "vdW-DF2": -3.22}, "agreement": "The 3 functionals agree on the sign. They span 1.13 eV, or 26% of r²SCAN+rVV10's value.", "in_r²SCAN+rVV10": {"geometry": {"about": "A bond here is a distance within 0.4 Å of the sum of two covalent radii, or 0.3 Å with H.", "binding": "It is split into ClIn (bonded to the surface's Ru) and 2 × Cl (bonded to the surface's Al and Ru). Within the adsorbate 2 In–Cl bonds opened.", "bonds_to_the_surface": {"adsorbate In (which had bonds to 3 Cl) to surface Ru": {"ang": [2.59, 3.23], "bond_index_ICOBI": [0.49, 0.19]}, "adsorbate Cl (which had bonds to 1 In) to surface Ru": {"ang": [2.45, 2.46, 2.49, 2.49, 2.51], "bond_index_ICOBI": [0.3, 0.27, 0.24, 0.27, 0.25]}, "adsorbate Cl (which had bonds to 1 In) to surface Al": {"ang": [2.42, 2.46], "bond_index_ICOBI": [0.44, 0.39]}}, "height_of_its_lowest_Cl_over_the_outermost_Al_and_Ru_ang": 1.93, "its_most_changed_bonds_free_and_adsorbed_ang": {"In–Cl": [[2.298, 2.564]]}, "largest_move_in_the_slab_but_for_H_ang": {"Ru": 0.21}, "shortest_distance_to_its_periodic_images_ang": 3.64}, "rVV10's_term_within_the_whole_eV": -0.63, "bader_charges_e": {"net_on_the_adsorbate's_atoms": -1.26, "at_its_closest_bonds_before_and_after": {"adsorbate Cl (which had bonds to 1 In)": [-0.54, -0.58], "surface Al": [1.72, 2.03], "adsorbate In (which had bonds to 3 Cl)": [1.62, 0.62], "surface Ru": [-1.84, -2.11]}}, "dipole_of_the_free_adsorbate_debye": 0.0, "work_function_clean_and_covered_eV": [4.82, 4.7], "d_band_centre_of_the_clean_site_from_the_fermi_level_eV": {"Ru": -0.92}, "other_relaxed_structures": [{"binding": "It is split into ClIn (bonded to the surface's Ru) and 2 × Cl (bonded to the surface's Al and Ru). Within the adsorbate 2 In–Cl bonds opened.", "energy_from_the_same_zero_eV": -4.13}], "structure": {"about": "In Å, from the slab's nearest atom, with z along the outward normal.", "cell_ang": [[11.907, 0.0, 0.0], [-5.954, 8.42, 0.0], [0.0, 0.0, 27.0]], "adsorbate": ["In -2.27 6.23 2.50", "Cl -4.83 6.34 2.60", "Cl -3.06 2.96 2.03", "Cl 0.13 1.37 1.99"], "nearest_atoms_of_the_slab": ["Al 0.00 0.00 0.00", "Ru -4.51 6.36 0.17", "Ru 1.48 2.18 0.10", "Al -2.93 4.35 0.00", "Ru -4.37 2.14 0.09", "Ru -1.49 2.14 0.26", "Ru -1.42 6.42 0.06", "Al -2.97 8.47 0.02", "Al 0.00 4.29 0.02", "Al -5.92 4.19 0.02", "Al -2.95 -0.02 0.01", "Ru -7.42 6.30 0.02"]}}, "as_the_other_functionals_relaxed_it": {"rev-vdW-DF2": {"lattice_longer_by_percent": 0.5, "bond_from_its_In_to_Ru_ang": 2.63}, "vdW-DF2": {"lattice_longer_by_percent": 2.7, "bond_from_its_In_to_Ru_ang": 2.78}}, "orbital_levels_from_the_vacuum_eV": {"about": "An empty level within 1.2 eV of the vacuum is left out.", "r²SCAN+rVV10": {"free_adsorbate": {"highest_filled": -8.33, "lowest_empty": -3.54}}}, "runs_below": "They are those on the slab with its adsorbate, and any that ran out of memory. The references' had like inputs, and are left out with their warnings. The first steps were stopped after six on purpose, which the DFT code can call a failure.", "run_times": ["relaxations with a learned potential, and not DFT (68 atoms): 17 s on one shared H100.", "search for poses with the learned potential PET-MAD-S 1.6.0 and D3 (68 atoms): 627 s on 16 vCPUs (Intel Xeon).", "r²SCAN+rVV10 first steps from several poses in the DFT code, 4 runs (68 atoms): 206 to 472 s each on 8 vCPUs (AMD EPYC).", "r²SCAN+rVV10 relaxation, 6 runs (68 atoms): 93 to 798 s each on 8 vCPUs (AMD EPYC, Intel Xeon).", "r²SCAN+rVV10 single point, 2 runs (68 atoms): 399 to 422 s each on 8 vCPUs (AMD EPYC, Intel Xeon).", "rev-vdW-DF2 relaxation (68 atoms): 64 s on 8 vCPUs (AMD EPYC).", "rev-vdW-DF2 single point (68 atoms): 44 s on 8 vCPUs (AMD EPYC).", "vdW-DF2 relaxation (68 atoms): 154 s on 8 vCPUs (Intel Xeon).", "vdW-DF2 single point (68 atoms): 168 s on 8 vCPUs (Intel Xeon)."]}